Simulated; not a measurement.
{"material": "amorphous Zr₀.₉Al₀.₁O₁.₆₇N₀.₁₉ on GaN", "family": "amorphous insulators on GaN and silicon carbide", "design": {"channel": "GaN", "host": "Zr", "guest": "Al", "share": 0.1, "nitrogen": 0.1}, "what": "one periodic stack of amorphous Zr₀.₉Al₀.₁O₁.₆₇N₀.₁₉ and GaN(0001), with two interfaces", "formula": "Al4Ga120Zr34H18N128O71", "method": "Quenched from the melt with the learned potential PET-MAD, and partly relaxed in r²SCAN with the channel's inner planes held. The barriers use this stack's line-up, HSE06 edges for the channel, and dielectric-dependent PBE0 edges for the vibrating glass. The channel is two mirrored halves, whose backs are capped with hydrogen and face each other across a gap.", "check_against_measurements": {"summary": "Barriers for holes were compared with 18 photoemission values from three groups, mostly of simple oxides on GaN. A change of insulator within one group's values was 0.63 eV off, against 1.03 eV for predicting no change, but among the metal oxides alone it was hardly better than predicting no change. Barriers for electrons failed the same check (1.6 eV off, no better than no change), and oxynitrides, the interface's own dipole and the other properties are unchecked.", "properties": {"barrier for holes": {"bar": "missed, with an error in a change of 0.63 eV, where 0.5 was allowed and predicting no change gives 1.03", "least_change_taken_as_resolved": "0.65 eV"}}, "failed": {"barrier for electrons": "an error in a change of 1.63 eV, against a bar of 0.50 and 1.60 for predicting no change"}}, "known_limit": "Against 12 measured cases on GaN and SiC, ten of this method's conduction edges were within about 0.8 eV, as often high as low. MgO's was about 3 eV too low, and that of an oxide of Al and Ti 1.5 eV too high. So a change in the barrier for electrons between insulators was no better than predicting none.", "caveats": ["By our own rule, a cell is partly crystallised if its cations' strongest Bragg peak is over half a perfect crystal's. Glassy ones have 0.15 to 0.4 of it, and some lie between.", "The hybrid's gaps of these glasses can miss those of real films by about 2 eV either way. Silica's is 9.9 eV against a measured 8.9 (Afanas'ev and Stesmans, 2000), and MgO's barriers on GaN are 2.3 eV for holes and 0.1 for electrons, against a measured 1.2 and 2.8 (Supardan and colleagues, 2019)."], "against_photoemission": "This very pair wasn't compared. In the check's ZrO₂ on GaN, the insulator's conduction edge over the channel's valence edge is 0.32 eV below one group's measured value, and the barrier for holes is 0.75 eV above one group's measured value. Nitrogen moves the valence edge, and this design may miss by another amount.", "quench_ps": 13.8, "partly_crystallised": false, "strongest_bragg_peak_of_the_cations": 0.296, "barriers_ev": {"electrons": 0.879, "holes": 0.784}, "r2scan_gap_at_one_k_point_ev": 2.02, "largest_force_left_ev_angstrom": 0.106, "structure_from_learned_potential": {"lattice_angstrom": [[9.567, 5.524, 0.0], [-9.567, 5.524, 0.0], [0.0, 0.0, 44.459]], "sites_fractional": [["Ga", 0.0012, 0.502, 0.6297], ["Ga", 0.1665, 0.834, 0.626], ["Ga", 0.0057, 0.0024, 0.6301], ["Ga", 0.1725, 0.3335, 0.6299], ["Ga", 0.3348, 0.6657, 0.6308], ["Ga", 0.3421, 0.1685, 0.6343], ["Ga", 0.4998, 0.499, 0.6318], ["Ga", 0.6645, 0.8323, 0.6304], ["Ga", 0.4948, 0.9938, 0.6305], ["Ga", 0.6716, 0.3403, 0.6312], ["Ga", 0.835, 0.6737, 0.6334], ["Ga", 0.8368, 0.1701, 0.6302], ["N", 0.1688, 0.6661, 0.6155], ["N", 0.3344, 0.0029, 0.6161], ["N", 0.1751, 0.1669, 0.6169], ["N", 0.3362, 0.5012, 0.6163], ["N", 0.4972, 0.8307, 0.6153], ["N", 0.5026, 0.334, 0.6171], ["N", 0.6666, 0.6649, 0.6172], ["N", 0.8376, 0.0032, 0.617], ["N", 0.6665, 0.1671, 0.6183], ["N", 0.8372, 0.5077, 0.6167], ["N", 0.9986, 0.8347, 0.6155], ["N", 0.0033, 0.3352, 0.6167], ["Ga", 0.1674, 0.6659, 0.5719], ["Ga", 0.3343, 0.0019, 0.5724], ["Ga", 0.1686, 0.1664, 0.573], ["Ga", 0.3343, 0.5006, 0.5726], ["Ga", 0.4993, 0.8326, 0.5722], ["Ga", 0.4997, 0.3331, 0.5732], ["Ga", 0.6667, 0.6658, 0.5732], ["Ga", 0.8339, 0.0003, 0.5727], ["Ga", 0.6665, 0.1668, 0.5732], ["Ga", 0.8337, 0.5018, 0.5729], ["Ga", 0.9984, 0.8329, 0.572], ["Ga", 0.0006, 0.3336, 0.5725], ["N", 0.0, 0.5, 0.5583], ["N", 0.1667, 0.8333, 0.5583], ["N", 0.0, 0.0, 0.5583], ["N", 0.1667, 0.3333, 0.5583], ["N", 0.3333, 0.6667, 0.5583], ["N", 0.3333, 0.1667, 0.5583], ["N", 0.5, 0.5, 0.5583], ["N", 0.6667, 0.8333, 0.5583], ["N", 0.5, 0.0, 0.5583], ["N", 0.6667, 0.3333, 0.5583], ["N", 0.8333, 0.6667, 0.5583], ["N", 0.8333, 0.1667, 0.5583], ["Ga", 0.0, 0.5, 0.5142], ["Ga", 0.1667, 0.8333, 0.5142], ["Ga", 0.0, 0.0, 0.5142], ["Ga", 0.1667, 0.3333, 0.5142], ["Ga", 0.3333, 0.6667, 0.5142], ["Ga", 0.3333, 0.1667, 0.5142], ["Ga", 0.5, 0.5, 0.5142], ["Ga", 0.6667, 0.8333, 0.5142], ["Ga", 0.5, 0.0, 0.5142], ["Ga", 0.6667, 0.3333, 0.5142], ["Ga", 0.8333, 0.6667, 0.5142], ["Ga", 0.8333, 0.1667, 0.5142], ["N", 0.1667, 0.6667, 0.4999], ["N", 0.3333, 1.0, 0.4999], ["N", 0.1667, 0.1667, 0.4999], ["N", 0.3333, 0.5, 0.4999], ["N", 0.5, 0.8333, 0.4999], ["N", 0.5, 0.3333, 0.4999], ["N", 0.6667, 0.6667, 0.4999], ["N", 0.8333, 1.0, 0.4999], ["N", 0.6667, 0.1667, 0.4999], ["N", 0.8333, 0.5, 0.4999], ["N", 0.0, 0.8333, 0.4999], ["N", 1.0, 0.3333, 0.4999], ["Ga", 0.1667, 0.6667, 0.4558], ["Ga", 0.3333, 1.0, 0.4558], ["Ga", 0.1667, 0.1667, 0.4558], ["Ga", 0.3333, 0.5, 0.4558], ["Ga", 0.5, 0.8333, 0.4558], ["Ga", 0.5, 0.3333, 0.4558], ["Ga", 0.6667, 0.6667, 0.4558], ["Ga", 0.8333, 1.0, 0.4558], ["Ga", 0.6667, 0.1667, 0.4558], ["Ga", 0.8333, 0.5, 0.4558], ["Ga", 0.0, 0.8333, 0.4558], ["Ga", 1.0, 0.3333, 0.4558], ["N", 0.0, 0.5, 0.4414], ["N", 0.1667, 0.8333, 0.4414], ["N", 0.0, 0.0, 0.4414], ["N", 0.1667, 0.3333, 0.4414], ["N", 0.3333, 0.6667, 0.4414], ["N", 0.3333, 0.1667, 0.4414], ["N", 0.5, 0.5, 0.4414], ["N", 0.6667, 0.8333, 0.4414], ["N", 0.5, 0.0, 0.4414], ["N", 0.6667, 0.3333, 0.4414], ["N", 0.8333, 0.6667, 0.4414], ["N", 0.8333, 0.1667, 0.4414], ["Ga", 0.0, 0.5, 0.3974], ["Ga", 0.1667, 0.8333, 0.3974], ["Ga", 0.0, 0.0, 0.3974], ["Ga", 0.1667, 0.3333, 0.3974], ["Ga", 0.3333, 0.6667, 0.3974], ["Ga", 0.3333, 0.1667, 0.3974], ["Ga", 0.5, 0.5, 0.3974], ["Ga", 0.6667, 0.8333, 0.3974], ["Ga", 0.5, 0.0, 0.3974], ["Ga", 0.6667, 0.3333, 0.3974], ["Ga", 0.8333, 0.6667, 0.3974], ["Ga", 0.8333, 0.1667, 0.3974], ["N", 0.1667, 0.6667, 0.383], ["N", 0.3333, 1.0, 0.383], ["N", 0.1667, 0.1667, 0.383], ["N", 0.3333, 0.5, 0.383], ["N", 0.5, 0.8333, 0.383], ["N", 0.5, 0.3333, 0.383], ["N", 0.6667, 0.6667, 0.383], ["N", 0.8333, 1.0, 0.383], ["N", 0.6667, 0.1667, 0.383], ["N", 0.8333, 0.5, 0.383], ["N", 0.0, 0.8333, 0.383], ["N", 1.0, 0.3333, 0.383], ["H", 0.3333, 1.0, 0.3601], ["H", 0.1667, 0.1667, 0.3601], ["H", 0.3333, 0.5, 0.3601], ["H", 0.5, 0.8333, 0.3601], ["H", 0.6667, 0.6667, 0.3601], ["H", 0.6667, 0.1667, 0.3601], ["H", 0.8333, 0.5, 0.3601], ["H", 0.0, 0.8333, 0.3601], ["H", 1.0, 0.3333, 0.3601], ["Ga", 0.9994, 0.4997, 0.9993], ["Ga", 0.1675, 0.8372, 0.9995], ["Ga", 0.9955, 0.9956, 0.0005], ["Ga", 0.1614, 0.3257, 0.0003], ["Ga", 0.3333, 0.6646, 0.0002], ["Ga", 0.3338, 0.1645, 0.9988], ["Ga", 0.4975, 0.4983, 0.0014], ["Ga", 0.6673, 0.8384, 0.0016], ["Ga", 0.4989, 0.9973, 0.0013], ["Ga", 0.6629, 0.3317, 0.9969], ["Ga", 0.8338, 0.6662, 0.9996], ["Ga", 0.8307, 0.1687, 0.0019], ["N", 0.1655, 0.6683, 0.0132], ["N", 0.3323, 0.0003, 0.0148], ["N", 0.1658, 0.1615, 0.0137], ["N", 0.3292, 0.4947, 0.0146], ["N", 0.4976, 0.8299, 0.0152], ["N", 0.4981, 0.3315, 0.0141], ["N", 0.6669, 0.667, 0.0139], ["N", 0.8336, 0.0025, 0.0157], ["N", 0.6631, 0.168, 0.0143], ["N", 0.8321, 0.4984, 0.0132], ["N", 0.9983, 0.8309, 0.0144], ["N", 0.0, 0.3357, 0.0149], ["Ga", 0.1664, 0.6671, 0.0578], ["Ga", 0.333, 0.0003, 0.0584], ["Ga", 0.1672, 0.166, 0.058], ["Ga", 0.3328, 0.4992, 0.0584], ["Ga", 0.4995, 0.8327, 0.0588], ["Ga", 0.5, 0.3325, 0.0579], ["Ga", 0.6671, 0.6667, 0.0583], ["Ga", 0.8337, 0.0004, 0.059], ["Ga", 0.666, 0.1675, 0.0582], ["Ga", 0.8329, 0.4993, 0.0576], ["Ga", 0.9999, 0.8329, 0.0583], ["Ga", 0.0004, 0.3342, 0.0586], ["N", 0.0, 0.5, 0.0728], ["N", 0.1667, 0.8333, 0.0728], ["N", 0.0, 0.0, 0.0728], ["N", 0.1667, 0.3333, 0.0728], ["N", 0.3333, 0.6667, 0.0728], ["N", 0.3333, 0.1667, 0.0728], ["N", 0.5, 0.5, 0.0728], ["N", 0.6667, 0.8333, 0.0728], ["N", 0.5, 0.0, 0.0728], ["N", 0.6667, 0.3333, 0.0728], ["N", 0.8333, 0.6667, 0.0728], ["N", 0.8333, 0.1667, 0.0728], ["Ga", 0.0, 0.5, 0.1168], ["Ga", 0.1667, 0.8333, 0.1168], ["Ga", 0.0, 0.0, 0.1168], ["Ga", 0.1667, 0.3333, 0.1168], ["Ga", 0.3333, 0.6667, 0.1168], ["Ga", 0.3333, 0.1667, 0.1168], ["Ga", 0.5, 0.5, 0.1168], ["Ga", 0.6667, 0.8333, 0.1168], ["Ga", 0.5, 0.0, 0.1168], ["Ga", 0.6667, 0.3333, 0.1168], ["Ga", 0.8333, 0.6667, 0.1168], ["Ga", 0.8333, 0.1667, 0.1168], ["N", 0.1667, 0.6667, 0.1312], ["N", 0.3333, 1.0, 0.1312], ["N", 0.1667, 0.1667, 0.1312], ["N", 0.3333, 0.5, 0.1312], ["N", 0.5, 0.8333, 0.1312], ["N", 0.5, 0.3333, 0.1312], ["N", 0.6667, 0.6667, 0.1312], ["N", 0.8333, 1.0, 0.1312], ["N", 0.6667, 0.1667, 0.1312], ["N", 0.8333, 0.5, 0.1312], ["N", 0.0, 0.8333, 0.1312], ["N", 1.0, 0.3333, 0.1312], ["Ga", 0.1667, 0.6667, 0.1752], ["Ga", 0.3333, 1.0, 0.1752], ["Ga", 0.1667, 0.1667, 0.1752], ["Ga", 0.3333, 0.5, 0.1752], ["Ga", 0.5, 0.8333, 0.1752], ["Ga", 0.5, 0.3333, 0.1752], ["Ga", 0.6667, 0.6667, 0.1752], ["Ga", 0.8333, 1.0, 0.1752], ["Ga", 0.6667, 0.1667, 0.1752], ["Ga", 0.8333, 0.5, 0.1752], ["Ga", 0.0, 0.8333, 0.1752], ["Ga", 1.0, 0.3333, 0.1752], ["N", 0.0, 0.5, 0.1896], ["N", 0.1667, 0.8333, 0.1896], ["N", 0.0, 0.0, 0.1896], ["N", 0.1667, 0.3333, 0.1896], ["N", 0.3333, 0.6667, 0.1896], ["N", 0.3333, 0.1667, 0.1896], ["N", 0.5, 0.5, 0.1896], ["N", 0.6667, 0.8333, 0.1896], ["N", 0.5, 0.0, 0.1896], ["N", 0.6667, 0.3333, 0.1896], ["N", 0.8333, 0.6667, 0.1896], ["N", 0.8333, 0.1667, 0.1896], ["Ga", 0.0, 0.5, 0.2337], ["Ga", 0.1667, 0.8333, 0.2337], ["Ga", 0.0, 0.0, 0.2337], ["Ga", 0.1667, 0.3333, 0.2337], ["Ga", 0.3333, 0.6667, 0.2337], ["Ga", 0.3333, 0.1667, 0.2337], ["Ga", 0.5, 0.5, 0.2337], ["Ga", 0.6667, 0.8333, 0.2337], ["Ga", 0.5, 0.0, 0.2337], ["Ga", 0.6667, 0.3333, 0.2337], ["Ga", 0.8333, 0.6667, 0.2337], ["Ga", 0.8333, 0.1667, 0.2337], ["N", 0.1667, 0.6667, 0.2481], ["N", 0.3333, 1.0, 0.2481], ["N", 0.1667, 0.1667, 0.2481], ["N", 0.3333, 0.5, 0.2481], ["N", 0.5, 0.8333, 0.2481], ["N", 0.5, 0.3333, 0.2481], ["N", 0.6667, 0.6667, 0.2481], ["N", 0.8333, 1.0, 0.2481], ["N", 0.6667, 0.1667, 0.2481], ["N", 0.8333, 0.5, 0.2481], ["N", 0.0, 0.8333, 0.2481], ["N", 1.0, 0.3333, 0.2481], ["H", 0.3333, 1.0, 0.271], ["H", 0.1667, 0.1667, 0.271], ["H", 0.3333, 0.5, 0.271], ["H", 0.5, 0.8333, 0.271], ["H", 0.6667, 0.6667, 0.271], ["H", 0.6667, 0.1667, 0.271], ["H", 0.8333, 0.5, 0.271], ["H", 0.0, 0.8333, 0.271], ["H", 1.0, 0.3333, 0.271], ["Zr", 0.3705, 0.005, 0.9319], ["Zr", 0.6367, 0.696, 0.8082], ["O", 0.6766, 0.8444, 0.9602], ["Zr", 0.0412, 0.861, 0.6983], ["N", 0.8205, 0.9826, 0.7175], ["O", 0.5003, 0.9696, 0.8989], ["O", 0.5101, 0.9284, 0.7294], ["O", 0.4812, 0.7276, 0.7996], ["O", 0.4737, 0.4724, 0.6733], ["Zr", 0.65, 0.1903, 0.7583], ["O", 0.9537, 0.5531, 0.7283], ["O", 0.3155, 0.8053, 0.7783], ["O", 0.6653, 0.7463, 0.8539], ["O", 0.2226, 0.3177, 0.7838], ["O", 0.637, 0.0166, 0.8495], ["O", 0.2057, 0.0157, 0.7212], ["Zr", 0.8272, 0.4824, 0.9308], ["O", 0.8493, 0.1907, 0.6741], ["O", 0.9475, 0.6693, 0.9026], ["N", 0.3435, 0.3787, 0.8995], ["Al", 0.3872, 0.142, 0.8327], ["O", 0.9763, 0.8124, 0.8507], ["O", 0.9056, 0.7924, 0.7345], ["Zr", 0.6585, 0.6874, 0.9381], ["Zr", 0.1665, 0.4768, 0.9376], ["O", 0.0543, 0.5841, 0.8481], ["O", 0.657, 0.5596, 0.7196], ["O", 0.0387, 0.2818, 0.9041], ["O", 0.3556, 0.1679, 0.956], ["N", 0.1974, 0.5651, 0.8935], ["Zr", 0.4583, 0.8988, 0.8151], ["O", 0.4433, 0.1537, 0.7452], ["Zr", 0.4662, 0.7547, 0.7529], ["O", 0.0378, 0.0172, 0.6726], ["Zr", 0.1352, 0.663, 0.7588], ["Zr", 0.8455, 0.3725, 0.7022], ["O", 0.5173, 0.6886, 0.906], ["N", 0.6196, 0.04, 0.7904], ["O", 0.6956, 0.3765, 0.7306], ["O", 0.6145, 0.1634, 0.7059], ["O", 0.265, 0.5786, 0.7443], ["Zr", 0.0088, 0.165, 0.6969], ["O", 0.2864, 0.6256, 0.6722], ["O", 0.8081, 0.8147, 0.9064], ["O", 0.5061, 0.5053, 0.959], ["O", 0.6345, 0.5375, 0.7862], ["Zr", 0.8024, 0.6729, 0.8729], ["O", 0.8334, 0.1699, 0.9611], ["Al", 0.6064, 0.3911, 0.8132], ["O", 0.9203, 0.1433, 0.7818], ["Zr", 0.7849, 0.5602, 0.7529], ["O", 0.8411, 0.6745, 0.9562], ["O", 0.2029, 0.7748, 0.7178], ["O", 0.8521, 0.7304, 0.6742], ["O", 0.1695, 0.8729, 0.958], ["Zr", 0.2157, 0.74, 0.8728], ["O", 0.4742, 0.9715, 0.961], ["O", 0.2105, 0.8772, 0.9015], ["Zr", 0.4863, 0.3461, 0.9306], ["Zr", 0.0211, 0.8542, 0.9281], ["Zr", 0.621, 0.8797, 0.8853], ["O", 0.0011, 0.496, 0.9552], ["O", 0.4637, 0.954, 0.6709], ["Zr", 0.0253, 0.9802, 0.8272], ["O", 0.6667, 0.5177, 0.9067], ["O", 0.0502, 0.4766, 0.7845], ["N", 0.6531, 0.8448, 0.671], ["N", 0.7313, 0.3677, 0.7874], ["O", 0.0045, 0.5161, 0.6719], ["O", 0.5622, 0.2452, 0.8449], ["O", 0.0756, 0.147, 0.7382], ["O", 0.485, 0.1882, 0.9039], ["O", 0.3956, 0.1705, 0.6754], ["Zr", 0.7066, 0.754, 0.705], ["O", 0.6741, 0.7855, 0.7588], ["Zr", 0.6667, 0.0072, 0.6949], ["O", 0.9677, 0.6603, 0.783], ["O", 0.3306, 0.9644, 0.8337], ["Zr", 0.8174, 0.1083, 0.8216], ["Zr", 0.268, 0.1723, 0.7569], ["O", 0.8229, 0.351, 0.894], ["Zr", 0.312, 0.4826, 0.7024], ["N", 0.9689, 0.1058, 0.848], ["Al", 0.1606, 0.6682, 0.6845], ["Zr", 0.8944, 0.9592, 0.7594], ["Zr", 0.9033, 0.4969, 0.8127], ["Zr", 0.6341, 0.171, 0.8813], ["O", 0.1499, 0.8112, 0.6674], ["O", 0.8453, 0.2521, 0.7385], ["O", 0.7501, 0.5301, 0.8371], ["Zr", 0.9207, 0.1055, 0.9345], ["O", 0.4901, 0.6624, 0.7156], ["O", 0.0839, 0.0449, 0.9072], ["O", 0.0897, 0.3691, 0.7159], ["O", 0.1926, 0.3844, 0.8483], ["O", 0.769, 0.0573, 0.9021], ["O", 0.1287, 0.2994, 0.9588], ["Al", 0.3013, 0.341, 0.8197], ["Zr", 0.5339, 0.3552, 0.7011], ["O", 0.1023, 0.0148, 0.7832], ["O", 0.8775, 0.3078, 0.8342], ["Zr", 0.3899, 0.0124, 0.7071], ["O", 0.7009, 0.3876, 0.6718], ["N", 0.6619, 0.356, 0.9547], ["Zr", 0.1625, 0.2126, 0.8821], ["O", 0.3974, 0.7574, 0.856], ["O", 0.243, 0.1666, 0.8426], ["O", 0.31, 0.6263, 0.9599], ["O", 0.1785, 0.3152, 0.6707], ["O", 0.9715, 0.9765, 0.9589], ["Zr", 0.0212, 0.3976, 0.8693], ["O", 0.417, 0.262, 0.8015], ["Zr", 0.3812, 0.546, 0.8734], ["O", 0.3553, 0.3402, 0.7255], ["O", 0.8296, 0.8903, 0.8052], ["O", 0.4552, 0.4928, 0.8332], ["Zr", 0.0609, 0.3264, 0.7612]]}, "structure_after_r2scan": {"lattice_angstrom": [[9.567, 5.524, 0.0], [-9.567, 5.524, 0.0], [0.0, 0.0, 44.459]], "sites_fractional": [["Ga", 0.9987, 0.5024, 0.6301], ["Ga", 0.1646, 0.8347, 0.6266], ["Ga", 0.0029, 0.0017, 0.6305], ["Ga", 0.1699, 0.3331, 0.6301], ["Ga", 0.3322, 0.666, 0.6313], ["Ga", 0.339, 0.1682, 0.6342], ["Ga", 0.4966, 0.499, 0.6322], ["Ga", 0.6613, 0.832, 0.631], ["Ga", 0.4921, 0.9941, 0.6301], ["Ga", 0.6686, 0.3403, 0.6313], ["Ga", 0.8318, 0.6729, 0.6336], ["Ga", 0.8335, 0.1699, 0.6302], ["N", 0.1666, 0.6667, 0.6158], ["N", 0.3317, 0.0031, 0.616], ["N", 0.1721, 0.1664, 0.617], ["N", 0.3334, 0.5014, 0.6166], ["N", 0.4946, 0.8307, 0.6153], ["N", 0.4998, 0.3343, 0.6173], ["N", 0.6641, 0.6649, 0.6174], ["N", 0.8352, 0.0031, 0.6172], ["N", 0.6641, 0.1675, 0.6181], ["N", 0.8347, 0.5073, 0.6168], ["N", 0.9962, 0.8342, 0.6159], ["N", 0.0009, 0.3354, 0.6169], ["Ga", 0.1672, 0.6661, 0.5722], ["Ga", 0.3338, 0.0018, 0.5724], ["Ga", 0.1683, 0.1663, 0.5731], ["Ga", 0.3341, 0.5007, 0.5728], ["Ga", 0.499, 0.8325, 0.5723], ["Ga", 0.4994, 0.3333, 0.5733], ["Ga", 0.6664, 0.6659, 0.5734], ["Ga", 0.8336, 0.0002, 0.573], ["Ga", 0.6661, 0.1669, 0.5731], ["Ga", 0.8335, 0.5019, 0.573], ["Ga", 0.9981, 0.8329, 0.5723], ["Ga", 0.0004, 0.3338, 0.5727], ["N", 0.0, 0.5, 0.5583], ["N", 0.1667, 0.8333, 0.5583], ["N", 0.0, 0.0, 0.5583], ["N", 0.1667, 0.3333, 0.5583], ["N", 0.3333, 0.6667, 0.5583], ["N", 0.3333, 0.1667, 0.5583], ["N", 0.5, 0.5, 0.5583], ["N", 0.6667, 0.8333, 0.5583], ["N", 0.5, 0.0, 0.5583], ["N", 0.6667, 0.3333, 0.5583], ["N", 0.8333, 0.6667, 0.5583], ["N", 0.8333, 0.1667, 0.5583], ["Ga", 0.0, 0.5, 0.5142], ["Ga", 0.1667, 0.8333, 0.5142], ["Ga", 0.0, 0.0, 0.5142], ["Ga", 0.1667, 0.3333, 0.5142], ["Ga", 0.3333, 0.6667, 0.5142], ["Ga", 0.3333, 0.1667, 0.5142], ["Ga", 0.5, 0.5, 0.5142], ["Ga", 0.6667, 0.8333, 0.5142], ["Ga", 0.5, 0.0, 0.5142], ["Ga", 0.6667, 0.3333, 0.5142], ["Ga", 0.8333, 0.6667, 0.5142], ["Ga", 0.8333, 0.1667, 0.5142], ["N", 0.1667, 0.6667, 0.4999], ["N", 0.3333, 1.0, 0.4999], ["N", 0.1667, 0.1667, 0.4999], ["N", 0.3333, 0.5, 0.4999], ["N", 0.5, 0.8333, 0.4999], ["N", 0.5, 0.3333, 0.4999], ["N", 0.6667, 0.6667, 0.4999], ["N", 0.8333, 1.0, 0.4999], ["N", 0.6667, 0.1667, 0.4999], ["N", 0.8333, 0.5, 0.4999], ["N", 0.0, 0.8333, 0.4999], ["N", 1.0, 0.3333, 0.4999], ["Ga", 0.1667, 0.6667, 0.4558], ["Ga", 0.3333, 1.0, 0.4558], ["Ga", 0.1667, 0.1667, 0.4558], ["Ga", 0.3333, 0.5, 0.4558], ["Ga", 0.5, 0.8333, 0.4558], ["Ga", 0.5, 0.3333, 0.4558], ["Ga", 0.6667, 0.6667, 0.4558], ["Ga", 0.8333, 1.0, 0.4558], ["Ga", 0.6667, 0.1667, 0.4558], ["Ga", 0.8333, 0.5, 0.4558], ["Ga", 0.0, 0.8333, 0.4558], ["Ga", 1.0, 0.3333, 0.4558], ["N", 0.0, 0.5, 0.4414], ["N", 0.1667, 0.8333, 0.4414], ["N", 0.0, 0.0, 0.4414], ["N", 0.1667, 0.3333, 0.4414], ["N", 0.3333, 0.6667, 0.4414], ["N", 0.3333, 0.1667, 0.4414], ["N", 0.5, 0.5, 0.4414], ["N", 0.6667, 0.8333, 0.4414], ["N", 0.5, 0.0, 0.4414], ["N", 0.6667, 0.3333, 0.4414], ["N", 0.8333, 0.6667, 0.4414], ["N", 0.8333, 0.1667, 0.4414], ["Ga", 0.0, 0.5, 0.3974], ["Ga", 0.1667, 0.8333, 0.3974], ["Ga", 0.0, 0.0, 0.3974], ["Ga", 0.1667, 0.3333, 0.3974], ["Ga", 0.3333, 0.6667, 0.3974], ["Ga", 0.3333, 0.1667, 0.3974], ["Ga", 0.5, 0.5, 0.3974], ["Ga", 0.6667, 0.8333, 0.3974], ["Ga", 0.5, 0.0, 0.3974], ["Ga", 0.6667, 0.3333, 0.3974], ["Ga", 0.8333, 0.6667, 0.3974], ["Ga", 0.8333, 0.1667, 0.3974], ["N", 0.1667, 0.6667, 0.383], ["N", 0.3333, 1.0, 0.383], ["N", 0.1667, 0.1667, 0.383], ["N", 0.3333, 0.5, 0.383], ["N", 0.5, 0.8333, 0.383], ["N", 0.5, 0.3333, 0.383], ["N", 0.6667, 0.6667, 0.383], ["N", 0.8333, 1.0, 0.383], ["N", 0.6667, 0.1667, 0.383], ["N", 0.8333, 0.5, 0.383], ["N", 0.0, 0.8333, 0.383], ["N", 1.0, 0.3333, 0.383], ["H", 0.3333, 1.0, 0.3601], ["H", 0.1667, 0.1667, 0.3601], ["H", 0.3333, 0.5, 0.3601], ["H", 0.5, 0.8333, 0.3601], ["H", 0.6667, 0.6667, 0.3601], ["H", 0.6667, 0.1667, 0.3601], ["H", 0.8333, 0.5, 0.3601], ["H", 0.0, 0.8333, 0.3601], ["H", 1.0, 0.3333, 0.3601], ["Ga", 0.0011, 0.4993, 0.9993], ["Ga", 0.1699, 0.838, 0.9998], ["Ga", 0.9981, 0.995, 0.0004], ["Ga", 0.1643, 0.3259, 0.0003], ["Ga", 0.3336, 0.6638, 0.9999], ["Ga", 0.3357, 0.1651, 0.9993], ["Ga", 0.5006, 0.5, 0.0017], ["Ga", 0.6697, 0.8376, 0.0019], ["Ga", 0.5001, 0.9971, 0.0011], ["Ga", 0.6652, 0.332, 0.997], ["Ga", 0.8375, 0.6658, 0.9993], ["Ga", 0.8332, 0.1678, 0.0012], ["N", 0.1668, 0.6683, 0.0133], ["N", 0.3348, 0.0011, 0.0151], ["N", 0.1675, 0.1614, 0.0139], ["N", 0.3316, 0.4953, 0.0147], ["N", 0.499, 0.8293, 0.0149], ["N", 0.5003, 0.3324, 0.0142], ["N", 0.6707, 0.6673, 0.0143], ["N", 0.8365, 0.0026, 0.0156], ["N", 0.6657, 0.1673, 0.0141], ["N", 0.8342, 0.4981, 0.0134], ["N", 0.0004, 0.8308, 0.0146], ["N", 0.0018, 0.3352, 0.0147], ["Ga", 0.1664, 0.667, 0.0577], ["Ga", 0.3333, 0.0004, 0.0585], ["Ga", 0.1672, 0.1659, 0.058], ["Ga", 0.3329, 0.4992, 0.0584], ["Ga", 0.4995, 0.8327, 0.0586], ["Ga", 0.5002, 0.3327, 0.058], ["Ga", 0.6678, 0.6668, 0.0583], ["Ga", 0.8342, 0.0007, 0.0589], ["Ga", 0.6665, 0.1674, 0.058], ["Ga", 0.8332, 0.4995, 0.0576], ["Ga", 0.9999, 0.8328, 0.0583], ["Ga", 0.0004, 0.334, 0.0584], ["N", 0.0, 0.5, 0.0728], ["N", 0.1667, 0.8333, 0.0728], ["N", 0.0, 0.0, 0.0728], ["N", 0.1667, 0.3333, 0.0728], ["N", 0.3333, 0.6667, 0.0728], ["N", 0.3333, 0.1667, 0.0728], ["N", 0.5, 0.5, 0.0728], ["N", 0.6667, 0.8333, 0.0728], ["N", 0.5, 0.0, 0.0728], ["N", 0.6667, 0.3333, 0.0728], ["N", 0.8333, 0.6667, 0.0728], ["N", 0.8333, 0.1667, 0.0728], ["Ga", 0.0, 0.5, 0.1168], ["Ga", 0.1667, 0.8333, 0.1168], ["Ga", 0.0, 0.0, 0.1168], ["Ga", 0.1667, 0.3333, 0.1168], ["Ga", 0.3333, 0.6667, 0.1168], ["Ga", 0.3333, 0.1667, 0.1168], ["Ga", 0.5, 0.5, 0.1168], ["Ga", 0.6667, 0.8333, 0.1168], ["Ga", 0.5, 0.0, 0.1168], ["Ga", 0.6667, 0.3333, 0.1168], ["Ga", 0.8333, 0.6667, 0.1168], ["Ga", 0.8333, 0.1667, 0.1168], ["N", 0.1667, 0.6667, 0.1312], ["N", 0.3333, 1.0, 0.1312], ["N", 0.1667, 0.1667, 0.1312], ["N", 0.3333, 0.5, 0.1312], ["N", 0.5, 0.8333, 0.1312], ["N", 0.5, 0.3333, 0.1312], ["N", 0.6667, 0.6667, 0.1312], ["N", 0.8333, 1.0, 0.1312], ["N", 0.6667, 0.1667, 0.1312], ["N", 0.8333, 0.5, 0.1312], ["N", 0.0, 0.8333, 0.1312], ["N", 1.0, 0.3333, 0.1312], ["Ga", 0.1667, 0.6667, 0.1752], ["Ga", 0.3333, 1.0, 0.1752], ["Ga", 0.1667, 0.1667, 0.1752], ["Ga", 0.3333, 0.5, 0.1752], ["Ga", 0.5, 0.8333, 0.1752], ["Ga", 0.5, 0.3333, 0.1752], ["Ga", 0.6667, 0.6667, 0.1752], ["Ga", 0.8333, 1.0, 0.1752], ["Ga", 0.6667, 0.1667, 0.1752], ["Ga", 0.8333, 0.5, 0.1752], ["Ga", 0.0, 0.8333, 0.1752], ["Ga", 1.0, 0.3333, 0.1752], ["N", 0.0, 0.5, 0.1896], ["N", 0.1667, 0.8333, 0.1896], ["N", 0.0, 0.0, 0.1896], ["N", 0.1667, 0.3333, 0.1896], ["N", 0.3333, 0.6667, 0.1896], ["N", 0.3333, 0.1667, 0.1896], ["N", 0.5, 0.5, 0.1896], ["N", 0.6667, 0.8333, 0.1896], ["N", 0.5, 0.0, 0.1896], ["N", 0.6667, 0.3333, 0.1896], ["N", 0.8333, 0.6667, 0.1896], ["N", 0.8333, 0.1667, 0.1896], ["Ga", 0.0, 0.5, 0.2337], ["Ga", 0.1667, 0.8333, 0.2337], ["Ga", 0.0, 0.0, 0.2337], ["Ga", 0.1667, 0.3333, 0.2337], ["Ga", 0.3333, 0.6667, 0.2337], ["Ga", 0.3333, 0.1667, 0.2337], ["Ga", 0.5, 0.5, 0.2337], ["Ga", 0.6667, 0.8333, 0.2337], ["Ga", 0.5, 0.0, 0.2337], ["Ga", 0.6667, 0.3333, 0.2337], ["Ga", 0.8333, 0.6667, 0.2337], ["Ga", 0.8333, 0.1667, 0.2337], ["N", 0.1667, 0.6667, 0.2481], ["N", 0.3333, 1.0, 0.2481], ["N", 0.1667, 0.1667, 0.2481], ["N", 0.3333, 0.5, 0.2481], ["N", 0.5, 0.8333, 0.2481], ["N", 0.5, 0.3333, 0.2481], ["N", 0.6667, 0.6667, 0.2481], ["N", 0.8333, 1.0, 0.2481], ["N", 0.6667, 0.1667, 0.2481], ["N", 0.8333, 0.5, 0.2481], ["N", 0.0, 0.8333, 0.2481], ["N", 1.0, 0.3333, 0.2481], ["H", 0.3333, 1.0, 0.271], ["H", 0.1667, 0.1667, 0.271], ["H", 0.3333, 0.5, 0.271], ["H", 0.5, 0.8333, 0.271], ["H", 0.6667, 0.6667, 0.271], ["H", 0.6667, 0.1667, 0.271], ["H", 0.8333, 0.5, 0.271], ["H", 0.0, 0.8333, 0.271], ["H", 1.0, 0.3333, 0.271], ["Zr", 0.3725, 0.0102, 0.9318], ["Zr", 0.6322, 0.7037, 0.809], ["O", 0.6855, 0.8429, 0.961], ["Zr", 0.0316, 0.8556, 0.6992], ["N", 0.8085, 0.9807, 0.7177], ["O", 0.5156, 0.9977, 0.9006], ["O", 0.4933, 0.9195, 0.7287], ["O", 0.468, 0.7213, 0.8012], ["O", 0.4679, 0.4741, 0.6736], ["Zr", 0.6371, 0.1936, 0.7588], ["O", 0.9441, 0.5504, 0.7289], ["O", 0.3042, 0.7985, 0.7787], ["O", 0.6432, 0.7278, 0.8558], ["O", 0.2094, 0.3186, 0.7832], ["O", 0.6246, 0.0151, 0.8496], ["O", 0.1935, 0.0122, 0.7216], ["Zr", 0.8293, 0.4756, 0.9302], ["O", 0.8397, 0.1873, 0.6739], ["O", 0.9602, 0.6603, 0.8995], ["N", 0.3534, 0.3886, 0.8999], ["Al", 0.3748, 0.143, 0.8287], ["O", 0.9671, 0.8292, 0.8506], ["O", 0.8952, 0.7912, 0.7351], ["Zr", 0.6657, 0.6899, 0.9375], ["Zr", 0.1641, 0.4704, 0.9373], ["O", 0.0396, 0.5566, 0.8472], ["O", 0.6459, 0.5578, 0.7203], ["O", 0.0419, 0.2726, 0.9041], ["O", 0.3604, 0.1728, 0.9568], ["N", 0.1904, 0.5464, 0.8932], ["Zr", 0.4419, 0.894, 0.8162], ["O", 0.4331, 0.1557, 0.7435], ["Zr", 0.454, 0.7518, 0.7538], ["O", 0.0276, 0.0125, 0.673], ["Zr", 0.1215, 0.6587, 0.7597], ["Zr", 0.8384, 0.3716, 0.7024], ["O", 0.5196, 0.693, 0.9074], ["N", 0.6053, 0.0403, 0.7909], ["O", 0.6868, 0.3756, 0.73], ["O", 0.6036, 0.1592, 0.7064], ["O", 0.2515, 0.5725, 0.7443], ["Zr", 0.0007, 0.1631, 0.6963], ["O", 0.2809, 0.6261, 0.6727], ["O", 0.8283, 0.8047, 0.9082], ["O", 0.5147, 0.5118, 0.9596], ["O", 0.6345, 0.5522, 0.7859], ["Zr", 0.8055, 0.6733, 0.8729], ["O", 0.839, 0.1649, 0.9604], ["Al", 0.5887, 0.4055, 0.8138], ["O", 0.9078, 0.1456, 0.7811], ["Zr", 0.7762, 0.5584, 0.753], ["O", 0.85, 0.6704, 0.9562], ["O", 0.1887, 0.7703, 0.7186], ["O", 0.8445, 0.7265, 0.6746], ["O", 0.1739, 0.8737, 0.9588], ["Zr", 0.1845, 0.7081, 0.8752], ["O", 0.4741, 0.9739, 0.961], ["O", 0.215, 0.8685, 0.9029], ["Zr", 0.4916, 0.3499, 0.9316], ["Zr", 0.0285, 0.849, 0.9273], ["Zr", 0.6002, 0.8829, 0.8865], ["O", 0.9987, 0.4904, 0.9555], ["O", 0.4587, 0.9563, 0.6703], ["Zr", 0.0171, 1.0, 0.828], ["O", 0.6725, 0.5178, 0.9072], ["O", 0.0345, 0.4696, 0.7848], ["N", 0.6427, 0.8406, 0.6715], ["N", 0.7123, 0.3698, 0.7871], ["O", 0.9985, 0.5191, 0.6721], ["O", 0.5441, 0.2544, 0.8426], ["O", 0.063, 0.1464, 0.7378], ["O", 0.4746, 0.1962, 0.9024], ["O", 0.3858, 0.1696, 0.6755], ["Zr", 0.6981, 0.7518, 0.7051], ["O", 0.6671, 0.7938, 0.7608], ["Zr", 0.6551, 0.0051, 0.6952], ["O", 0.9572, 0.6563, 0.7838], ["O", 0.3223, 0.9695, 0.8304], ["Zr", 0.7954, 0.1044, 0.8198], ["Zr", 0.2565, 0.1726, 0.7563], ["O", 0.8089, 0.3353, 0.8947], ["Zr", 0.3034, 0.4828, 0.7029], ["N", 0.9744, 0.1468, 0.8475], ["Al", 0.1551, 0.669, 0.685], ["Zr", 0.8811, 0.9613, 0.7599], ["Zr", 0.8871, 0.4889, 0.8132], ["Zr", 0.624, 0.1876, 0.8772], ["O", 0.1502, 0.816, 0.6682], ["O", 0.8333, 0.2536, 0.739], ["O", 0.7465, 0.5332, 0.8373], ["Zr", 0.9259, 0.0969, 0.9343], ["O", 0.4817, 0.6598, 0.7172], ["O", 0.1009, 0.0462, 0.9072], ["O", 0.0755, 0.3674, 0.7146], ["O", 0.211, 0.3962, 0.8476], ["O", 0.7773, 0.019, 0.9025], ["O", 0.1365, 0.2981, 0.9591], ["Al", 0.2945, 0.3413, 0.8182], ["Zr", 0.5259, 0.354, 0.7014], ["O", 0.0856, 0.0175, 0.7842], ["O", 0.8385, 0.2942, 0.8361], ["Zr", 0.3797, 0.0113, 0.7064], ["O", 0.6924, 0.3837, 0.6719], ["N", 0.6649, 0.3551, 0.955], ["Zr", 0.1787, 0.2181, 0.8837], ["O", 0.3824, 0.7592, 0.8581], ["O", 0.2351, 0.1684, 0.8414], ["O", 0.3046, 0.622, 0.9599], ["O", 0.1718, 0.3128, 0.6709], ["O", 0.9805, 0.9742, 0.959], ["Zr", 0.013, 0.3615, 0.8648], ["O", 0.3983, 0.2568, 0.7975], ["Zr", 0.3923, 0.5513, 0.8727], ["O", 0.3452, 0.3397, 0.7254], ["O", 0.8149, 0.9084, 0.8085], ["O", 0.4641, 0.4763, 0.8311], ["Zr", 0.0502, 0.3266, 0.7601]]}, "definitions": "The barrier for holes is the channel's valence edge less the insulator's, and that for electrons is the insulator's conduction edge less the channel's. By our own rule, the glass's valence edge passes over one filled level for every 20 anions, which in oxides usually puts it 0.2 to 0.7 eV under the highest, and with nitrogen can put it further. Its conduction edge passes over up to as many empty levels that are spread over fewer than ten atoms.", "run_times": ["r²SCAN and HSE06 on the channel's crystal (4 atoms): 11 s on 16 vCPUs (Intel Xeon).", "melt, quench and vibrations of the glass with PET-MAD, 6 runs (103 atoms): 1,138 to 2,050 s each on 4 vCPUs (AMD EPYC, Intel Xeon).", "r²SCAN relaxation of the glass in the DFT code, 6 runs (103 atoms): 181 to 484 s each on 16 vCPUs (AMD EPYC, Intel Xeon).", "levels of the glass in the DFT code, once with HSE06 and twice with dielectric-dependent PBE0, 6 runs (103 atoms): 314 to 489 s each on 16 vCPUs (Intel Xeon).", "melt and quench of the insulator on the channel with PET-MAD, 10 runs (285 atoms): 748 to 1,606 s each on 16 vCPUs (AMD EPYC, Intel Xeon).", "r²SCAN relaxation of the stack in the DFT code, 10 runs (375 atoms): 506 to 958 s each on 16 vCPUs (Intel Xeon)."]}